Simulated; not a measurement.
{"material": "amorphous Hf₀.₇B₀.₃O₁.₅₉N₀.₁₈ on GaN", "family": "amorphous insulators on GaN and silicon carbide", "design": {"channel": "GaN", "host": "Hf", "guest": "B", "share": 0.3, "nitrogen": 0.1}, "what": "one periodic stack of amorphous Hf₀.₇B₀.₃O₁.₅₉N₀.₁₈ and GaN(0001), with two interfaces", "formula": "Ga120Hf28B12H18N128O71", "method": "Quenched from the melt with the learned potential PET-MAD, and partly relaxed in r²SCAN with the channel's inner planes held. The barriers use this stack's line-up, HSE06 edges for the channel, and dielectric-dependent PBE0 edges for the vibrating glass. The channel is two mirrored halves, whose backs are capped with hydrogen and face each other across a gap.", "check_against_measurements": {"summary": "Barriers for holes were compared with 18 photoemission values from three groups, mostly of simple oxides on GaN. A change of insulator within one group's values was 0.63 eV off, against 1.03 eV for predicting no change, but among the metal oxides alone it was hardly better than predicting no change. Barriers for electrons failed the same check (1.6 eV off, no better than no change), and oxynitrides, the interface's own dipole and the other properties are unchecked.", "properties": {"barrier for holes": {"bar": "missed, with an error in a change of 0.63 eV, where 0.5 was allowed and predicting no change gives 1.03", "least_change_taken_as_resolved": "0.65 eV"}}, "failed": {"barrier for electrons": "an error in a change of 1.63 eV, against a bar of 0.50 and 1.60 for predicting no change"}}, "known_limit": "Against 12 measured cases on GaN and SiC, ten of this method's conduction edges were within about 0.8 eV, as often high as low. MgO's was about 3 eV too low, and that of an oxide of Al and Ti 1.5 eV too high. So a change in the barrier for electrons between insulators was no better than predicting none.", "caveats": ["By our own rule, a cell is partly crystallised if its cations' strongest Bragg peak is over half a perfect crystal's. Glassy ones have 0.15 to 0.4 of it, and some lie between.", "The hybrid's gaps of these glasses can miss those of real films by about 2 eV either way. Silica's is 9.9 eV against a measured 8.9 (Afanas'ev and Stesmans, 2000), and MgO's barriers on GaN are 2.3 eV for holes and 0.1 for electrons, against a measured 1.2 and 2.8 (Supardan and colleagues, 2019)."], "against_photoemission": "This very pair wasn't compared. In the check's HfO₂ on GaN, the barrier for holes is 0.31 eV above the median of 2 series of measurements (whose values span 1.3 eV). Nitrogen moves the valence edge, and this design may miss by another amount.", "quench_ps": 13.8, "partly_crystallised": false, "strongest_bragg_peak_of_the_cations": 0.225, "barriers_ev": {"electrons": 2.24, "holes": 0.314}, "r2scan_gap_at_one_k_point_ev": 1.584, "largest_force_left_ev_angstrom": 0.245, "structure_from_learned_potential": {"lattice_angstrom": [[9.567, 5.524, 0.0], [-9.567, 5.524, 0.0], [0.0, 0.0, 45.89]], "sites_fractional": [["Ga", 0.0024, 0.5019, 0.6127], ["Ga", 0.1665, 0.8308, 0.6082], ["Ga", 0.9998, 0.996, 0.6084], ["Ga", 0.1669, 0.3313, 0.6128], ["Ga", 0.3339, 0.6594, 0.6111], ["Ga", 0.3302, 0.1627, 0.6104], ["Ga", 0.5043, 0.4938, 0.6126], ["Ga", 0.6636, 0.8337, 0.6105], ["Ga", 0.4958, 0.9959, 0.6062], ["Ga", 0.6574, 0.3199, 0.6116], ["Ga", 0.8337, 0.6613, 0.6128], ["Ga", 0.8351, 0.1623, 0.6087], ["N", 0.1698, 0.6653, 0.5969], ["N", 0.3301, 0.9979, 0.5952], ["N", 0.1647, 0.1662, 0.5968], ["N", 0.3365, 0.4935, 0.5983], ["N", 0.4968, 0.8279, 0.5964], ["N", 0.4963, 0.3247, 0.5967], ["N", 0.6684, 0.6674, 0.5991], ["N", 0.833, 0.994, 0.5962], ["N", 0.6681, 0.1613, 0.5962], ["N", 0.8281, 0.491, 0.5991], ["N", 0.9956, 0.8264, 0.5965], ["N", 0.0007, 0.3339, 0.5982], ["Ga", 0.1673, 0.6662, 0.5545], ["Ga", 0.3324, 0.0003, 0.5534], ["Ga", 0.167, 0.1677, 0.5545], ["Ga", 0.3339, 0.4986, 0.5553], ["Ga", 0.4994, 0.8317, 0.554], ["Ga", 0.4995, 0.3322, 0.5546], ["Ga", 0.6672, 0.6666, 0.5555], ["Ga", 0.8331, 0.9989, 0.5539], ["Ga", 0.6675, 0.1672, 0.5539], ["Ga", 0.8328, 0.4987, 0.5557], ["Ga", 0.9986, 0.8318, 0.5541], ["Ga", 0.0011, 0.3344, 0.5551], ["N", 0.0, 0.5, 0.5409], ["N", 0.1667, 0.8333, 0.5409], ["N", 0.0, 0.0, 0.5409], ["N", 0.1667, 0.3333, 0.5409], ["N", 0.3333, 0.6667, 0.5409], ["N", 0.3333, 0.1667, 0.5409], ["N", 0.5, 0.5, 0.5409], ["N", 0.6667, 0.8333, 0.5409], ["N", 0.5, 0.0, 0.5409], ["N", 0.6667, 0.3333, 0.5409], ["N", 0.8333, 0.6667, 0.5409], ["N", 0.8333, 0.1667, 0.5409], ["Ga", 0.0, 0.5, 0.4982], ["Ga", 0.1667, 0.8333, 0.4982], ["Ga", 0.0, 0.0, 0.4982], ["Ga", 0.1667, 0.3333, 0.4982], ["Ga", 0.3333, 0.6667, 0.4982], ["Ga", 0.3333, 0.1667, 0.4982], ["Ga", 0.5, 0.5, 0.4982], ["Ga", 0.6667, 0.8333, 0.4982], ["Ga", 0.5, 0.0, 0.4982], ["Ga", 0.6667, 0.3333, 0.4982], ["Ga", 0.8333, 0.6667, 0.4982], ["Ga", 0.8333, 0.1667, 0.4982], ["N", 0.1667, 0.6667, 0.4843], ["N", 0.3333, 1.0, 0.4843], ["N", 0.1667, 0.1667, 0.4843], ["N", 0.3333, 0.5, 0.4843], ["N", 0.5, 0.8333, 0.4843], ["N", 0.5, 0.3333, 0.4843], ["N", 0.6667, 0.6667, 0.4843], ["N", 0.8333, 1.0, 0.4843], ["N", 0.6667, 0.1667, 0.4843], ["N", 0.8333, 0.5, 0.4843], ["N", 0.0, 0.8333, 0.4843], ["N", 1.0, 0.3333, 0.4843], ["Ga", 0.1667, 0.6667, 0.4416], ["Ga", 0.3333, 1.0, 0.4416], ["Ga", 0.1667, 0.1667, 0.4416], ["Ga", 0.3333, 0.5, 0.4416], ["Ga", 0.5, 0.8333, 0.4416], ["Ga", 0.5, 0.3333, 0.4416], ["Ga", 0.6667, 0.6667, 0.4416], ["Ga", 0.8333, 1.0, 0.4416], ["Ga", 0.6667, 0.1667, 0.4416], ["Ga", 0.8333, 0.5, 0.4416], ["Ga", 0.0, 0.8333, 0.4416], ["Ga", 1.0, 0.3333, 0.4416], ["N", 0.0, 0.5, 0.4277], ["N", 0.1667, 0.8333, 0.4277], ["N", 0.0, 0.0, 0.4277], ["N", 0.1667, 0.3333, 0.4277], ["N", 0.3333, 0.6667, 0.4277], ["N", 0.3333, 0.1667, 0.4277], ["N", 0.5, 0.5, 0.4277], ["N", 0.6667, 0.8333, 0.4277], ["N", 0.5, 0.0, 0.4277], ["N", 0.6667, 0.3333, 0.4277], ["N", 0.8333, 0.6667, 0.4277], ["N", 0.8333, 0.1667, 0.4277], ["Ga", 0.0, 0.5, 0.385], ["Ga", 0.1667, 0.8333, 0.385], ["Ga", 0.0, 0.0, 0.385], ["Ga", 0.1667, 0.3333, 0.385], ["Ga", 0.3333, 0.6667, 0.385], ["Ga", 0.3333, 0.1667, 0.385], ["Ga", 0.5, 0.5, 0.385], ["Ga", 0.6667, 0.8333, 0.385], ["Ga", 0.5, 0.0, 0.385], ["Ga", 0.6667, 0.3333, 0.385], ["Ga", 0.8333, 0.6667, 0.385], ["Ga", 0.8333, 0.1667, 0.385], ["N", 0.1667, 0.6667, 0.3711], ["N", 0.3333, 1.0, 0.3711], ["N", 0.1667, 0.1667, 0.3711], ["N", 0.3333, 0.5, 0.3711], ["N", 0.5, 0.8333, 0.3711], ["N", 0.5, 0.3333, 0.3711], ["N", 0.6667, 0.6667, 0.3711], ["N", 0.8333, 1.0, 0.3711], ["N", 0.6667, 0.1667, 0.3711], ["N", 0.8333, 0.5, 0.3711], ["N", 0.0, 0.8333, 0.3711], ["N", 1.0, 0.3333, 0.3711], ["H", 0.3333, 1.0, 0.3488], ["H", 0.1667, 0.1667, 0.3488], ["H", 0.3333, 0.5, 0.3488], ["H", 0.5, 0.8333, 0.3488], ["H", 0.6667, 0.6667, 0.3488], ["H", 0.6667, 0.1667, 0.3488], ["H", 0.8333, 0.5, 0.3488], ["H", 0.0, 0.8333, 0.3488], ["H", 1.0, 0.3333, 0.3488], ["Ga", 0.9998, 0.4991, 0.9991], ["Ga", 0.1671, 0.8326, 0.0015], ["Ga", 0.0048, 0.0034, 0.0009], ["Ga", 0.1691, 0.3332, 0.0042], ["Ga", 0.3368, 0.6627, 0.0008], ["Ga", 0.3452, 0.1669, 0.9971], ["Ga", 0.5041, 0.4977, 0.0011], ["Ga", 0.6684, 0.8334, 0.0027], ["Ga", 0.501, 0.9926, 0.0005], ["Ga", 0.6675, 0.3303, 0.0001], ["Ga", 0.8354, 0.6703, 0.9999], ["Ga", 0.8361, 0.1677, 0.9987], ["N", 0.1685, 0.6643, 0.013], ["N", 0.3357, 0.9977, 0.0138], ["N", 0.1761, 0.1658, 0.0133], ["N", 0.3381, 0.4992, 0.0155], ["N", 0.5005, 0.8287, 0.0154], ["N", 0.5036, 0.3313, 0.0143], ["N", 0.669, 0.666, 0.0143], ["N", 0.8365, 0.0028, 0.0143], ["N", 0.6675, 0.1627, 0.0131], ["N", 0.833, 0.5006, 0.0132], ["N", 0.0021, 0.8351, 0.0145], ["N", 0.9994, 0.3341, 0.0145], ["Ga", 0.1669, 0.666, 0.0563], ["Ga", 0.3339, 0.0005, 0.0564], ["Ga", 0.1688, 0.1658, 0.0564], ["Ga", 0.3347, 0.5007, 0.0575], ["Ga", 0.4998, 0.8328, 0.0574], ["Ga", 0.5, 0.3324, 0.0566], ["Ga", 0.6671, 0.6662, 0.0569], ["Ga", 0.8341, 0.0012, 0.0568], ["Ga", 0.667, 0.166, 0.0562], ["Ga", 0.8331, 0.5001, 0.0562], ["Ga", 0.0001, 0.8335, 0.0569], ["Ga", 0.999, 0.3335, 0.0569], ["N", 0.0, 0.5, 0.0705], ["N", 0.1667, 0.8333, 0.0705], ["N", 0.0, 0.0, 0.0705], ["N", 0.1667, 0.3333, 0.0705], ["N", 0.3333, 0.6667, 0.0705], ["N", 0.3333, 0.1667, 0.0705], ["N", 0.5, 0.5, 0.0705], ["N", 0.6667, 0.8333, 0.0705], ["N", 0.5, 0.0, 0.0705], ["N", 0.6667, 0.3333, 0.0705], ["N", 0.8333, 0.6667, 0.0705], ["N", 0.8333, 0.1667, 0.0705], ["Ga", 0.0, 0.5, 0.1132], ["Ga", 0.1667, 0.8333, 0.1132], ["Ga", 0.0, 0.0, 0.1132], ["Ga", 0.1667, 0.3333, 0.1132], ["Ga", 0.3333, 0.6667, 0.1132], ["Ga", 0.3333, 0.1667, 0.1132], ["Ga", 0.5, 0.5, 0.1132], ["Ga", 0.6667, 0.8333, 0.1132], ["Ga", 0.5, 0.0, 0.1132], ["Ga", 0.6667, 0.3333, 0.1132], ["Ga", 0.8333, 0.6667, 0.1132], ["Ga", 0.8333, 0.1667, 0.1132], ["N", 0.1667, 0.6667, 0.1271], ["N", 0.3333, 1.0, 0.1271], ["N", 0.1667, 0.1667, 0.1271], ["N", 0.3333, 0.5, 0.1271], ["N", 0.5, 0.8333, 0.1271], ["N", 0.5, 0.3333, 0.1271], ["N", 0.6667, 0.6667, 0.1271], ["N", 0.8333, 1.0, 0.1271], ["N", 0.6667, 0.1667, 0.1271], ["N", 0.8333, 0.5, 0.1271], ["N", 0.0, 0.8333, 0.1271], ["N", 1.0, 0.3333, 0.1271], ["Ga", 0.1667, 0.6667, 0.1698], ["Ga", 0.3333, 1.0, 0.1698], ["Ga", 0.1667, 0.1667, 0.1698], ["Ga", 0.3333, 0.5, 0.1698], ["Ga", 0.5, 0.8333, 0.1698], ["Ga", 0.5, 0.3333, 0.1698], ["Ga", 0.6667, 0.6667, 0.1698], ["Ga", 0.8333, 1.0, 0.1698], ["Ga", 0.6667, 0.1667, 0.1698], ["Ga", 0.8333, 0.5, 0.1698], ["Ga", 0.0, 0.8333, 0.1698], ["Ga", 1.0, 0.3333, 0.1698], ["N", 0.0, 0.5, 0.1837], ["N", 0.1667, 0.8333, 0.1837], ["N", 0.0, 0.0, 0.1837], ["N", 0.1667, 0.3333, 0.1837], ["N", 0.3333, 0.6667, 0.1837], ["N", 0.3333, 0.1667, 0.1837], ["N", 0.5, 0.5, 0.1837], ["N", 0.6667, 0.8333, 0.1837], ["N", 0.5, 0.0, 0.1837], ["N", 0.6667, 0.3333, 0.1837], ["N", 0.8333, 0.6667, 0.1837], ["N", 0.8333, 0.1667, 0.1837], ["Ga", 0.0, 0.5, 0.2264], ["Ga", 0.1667, 0.8333, 0.2264], ["Ga", 0.0, 0.0, 0.2264], ["Ga", 0.1667, 0.3333, 0.2264], ["Ga", 0.3333, 0.6667, 0.2264], ["Ga", 0.3333, 0.1667, 0.2264], ["Ga", 0.5, 0.5, 0.2264], ["Ga", 0.6667, 0.8333, 0.2264], ["Ga", 0.5, 0.0, 0.2264], ["Ga", 0.6667, 0.3333, 0.2264], ["Ga", 0.8333, 0.6667, 0.2264], ["Ga", 0.8333, 0.1667, 0.2264], ["N", 0.1667, 0.6667, 0.2403], ["N", 0.3333, 1.0, 0.2403], ["N", 0.1667, 0.1667, 0.2403], ["N", 0.3333, 0.5, 0.2403], ["N", 0.5, 0.8333, 0.2403], ["N", 0.5, 0.3333, 0.2403], ["N", 0.6667, 0.6667, 0.2403], ["N", 0.8333, 1.0, 0.2403], ["N", 0.6667, 0.1667, 0.2403], ["N", 0.8333, 0.5, 0.2403], ["N", 0.0, 0.8333, 0.2403], ["N", 1.0, 0.3333, 0.2403], ["H", 0.3333, 1.0, 0.2626], ["H", 0.1667, 0.1667, 0.2626], ["H", 0.3333, 0.5, 0.2626], ["H", 0.5, 0.8333, 0.2626], ["H", 0.6667, 0.6667, 0.2626], ["H", 0.6667, 0.1667, 0.2626], ["H", 0.8333, 0.5, 0.2626], ["H", 0.0, 0.8333, 0.2626], ["H", 1.0, 0.3333, 0.2626], ["O", 0.6715, 0.8232, 0.907], ["O", 0.6029, 0.2692, 0.848], ["O", 0.2928, 0.6805, 0.8087], ["Hf", 0.3126, 0.0747, 0.8238], ["B", 0.1633, 0.6106, 0.8216], ["Hf", 0.8118, 0.756, 0.8293], ["O", 0.1227, 0.9849, 0.8106], ["O", 0.6476, 0.0276, 0.8505], ["Hf", 0.0517, 0.7085, 0.6814], ["O", 0.8623, 0.6478, 0.6533], ["O", 0.3717, 0.4963, 0.8313], ["O", 0.118, 0.6674, 0.8443], ["B", 0.7777, 0.0175, 0.8003], ["B", 0.8959, 0.501, 0.7188], ["N", 0.2549, 0.1703, 0.8534], ["O", 0.5424, 0.2692, 0.9141], ["O", 0.0927, 0.8771, 0.7048], ["Hf", 0.8283, 0.655, 0.7553], ["O", 0.6274, 0.2579, 0.651], ["N", 0.3953, 0.16, 0.9566], ["O", 0.8741, 0.6206, 0.7109], ["O", 0.8581, 0.7159, 0.96], ["O", 0.8804, 0.4918, 0.7508], ["N", 0.9243, 0.9126, 0.8613], ["Hf", 0.9194, 0.3443, 0.7751], ["O", 0.0336, 0.5447, 0.708], ["O", 0.1599, 0.8348, 0.9602], ["B", 0.5321, 0.253, 0.9441], ["B", 0.555, 0.564, 0.7632], ["B", 0.1636, 0.9987, 0.6516], ["O", 0.0787, 0.0786, 0.7128], ["O", 0.9198, 0.1618, 0.8563], ["O", 0.8596, 0.9606, 0.808], ["Hf", 0.2888, 0.8217, 0.8766], ["O", 0.1694, 0.3466, 0.9645], ["O", 0.8577, 0.1969, 0.9583], ["Hf", 0.7737, 0.9642, 0.8725], ["Hf", 0.0572, 0.1027, 0.8323], ["B", 0.7636, 0.997, 0.6634], ["N", 0.924, 0.6975, 0.8609], ["O", 0.5045, 0.4313, 0.8837], ["O", 0.9736, 0.5108, 0.9591], ["Hf", 0.5033, 0.8506, 0.8271], ["Hf", 0.2439, 0.4516, 0.7954], ["B", 0.5648, 0.1257, 0.6622], ["O", 0.3701, 0.9361, 0.8383], ["O", 0.2864, 0.1182, 0.6498], ["O", 0.7793, 0.3844, 0.7018], ["O", 0.4788, 0.9408, 0.9612], ["O", 0.6258, 0.4928, 0.7707], ["N", 0.4081, 0.5088, 0.7618], ["O", 0.1421, 0.2563, 0.805], ["O", 0.2331, 0.2761, 0.9158], ["Hf", 0.0284, 0.1545, 0.6796], ["Hf", 0.441, 0.8286, 0.6757], ["O", 0.7784, 0.3521, 0.8048], ["O", 0.8432, 0.1229, 0.6483], ["Hf", 0.3425, 0.4644, 0.94], ["O", 0.6561, 0.8785, 0.651], ["O", 0.9923, 0.3023, 0.6952], ["O", 0.1454, 0.7184, 0.9066], ["O", 0.6703, 0.8376, 0.9621], ["Hf", 0.6172, 0.3772, 0.8095], ["Hf", 0.0305, 0.206, 0.9344], ["O", 0.444, 0.2157, 0.7969], ["Hf", 0.6901, 0.4207, 0.8793], ["Hf", 0.4838, 0.5943, 0.8641], ["Hf", 0.164, 0.4987, 0.6812], ["B", 0.029, 0.9393, 0.7181], ["O", 0.4344, 0.893, 0.909], ["O", 0.498, 0.4798, 0.9611], ["O", 0.6596, 0.3096, 0.9589], ["O", 0.3578, 0.6433, 0.9606], ["O", 0.1075, 0.4095, 0.7619], ["Hf", 0.7871, 0.2009, 0.7057], ["Hf", 0.5064, 0.7931, 0.9336], ["O", 0.0151, 0.3539, 0.9149], ["O", 0.6642, 0.5376, 0.8381], ["O", 0.7579, 0.2661, 0.8896], ["O", 0.905, 0.8575, 0.7343], ["Hf", 0.7033, 0.512, 0.6776], ["O", 0.4176, 0.6062, 0.9084], ["O", 0.0757, 0.4753, 0.8136], ["O", 0.9912, 0.0237, 0.9608], ["O", 0.7977, 0.2002, 0.7463], ["O", 0.1545, 0.3316, 0.6533], ["O", 0.9489, 0.8119, 0.9083], ["O", 0.0374, 0.0048, 0.6501], ["O", 0.3891, 0.7253, 0.8629], ["Hf", 0.3466, 0.2191, 0.892], ["O", 0.6383, 0.9341, 0.7938], ["O", 0.8873, 0.7067, 0.7941], ["O", 0.6605, 0.6456, 0.6965], ["O", 0.0464, 0.5485, 0.651], ["O", 0.4819, 0.0008, 0.6467], ["B", 0.944, 0.8134, 0.8778], ["O", 0.2487, 0.7441, 0.6878], ["Hf", 0.7009, 0.8139, 0.7165], ["Hf", 0.9922, 0.6732, 0.9343], ["B", 0.9739, 0.6052, 0.8538], ["O", 0.8273, 0.5097, 0.9139], ["O", 0.8993, 0.042, 0.9103], ["Hf", 0.7913, 0.2402, 0.8443], ["O", 0.6575, 0.6995, 0.7552], ["O", 0.5863, 0.0921, 0.6896], ["O", 0.8365, 0.1628, 0.8028], ["O", 0.2922, 0.0106, 0.8977], ["O", 0.3569, 0.6539, 0.6509], ["O", 0.8853, 0.4659, 0.8549], ["O", 0.565, 0.4723, 0.6481], ["B", 0.3489, 0.5038, 0.7353], ["Hf", 0.3336, 0.9669, 0.9383], ["N", 0.8113, 0.0105, 0.6928], ["Hf", 0.8363, 0.8684, 0.9368], ["Hf", 0.8416, 0.3384, 0.9293], ["O", 0.1516, 0.8676, 0.6481], ["N", 0.3, 0.5002, 0.7095], ["O", 0.531, 0.821, 0.7111], ["N", 0.6387, 0.7761, 0.8447]]}, "structure_after_r2scan": {"lattice_angstrom": [[9.567, 5.524, 0.0], [-9.567, 5.524, 0.0], [0.0, 0.0, 45.89]], "sites_fractional": [["Ga", 0.0012, 0.5054, 0.6133], ["Ga", 0.1651, 0.8338, 0.6093], ["Ga", 0.9984, 0.9992, 0.6093], ["Ga", 0.1648, 0.3349, 0.6136], ["Ga", 0.3331, 0.6636, 0.6119], ["Ga", 0.3293, 0.1656, 0.6108], ["Ga", 0.5023, 0.4959, 0.613], ["Ga", 0.6623, 0.837, 0.6116], ["Ga", 0.4942, 0.9976, 0.6067], ["Ga", 0.6569, 0.322, 0.6121], ["Ga", 0.8322, 0.6638, 0.6133], ["Ga", 0.8342, 0.1654, 0.6088], ["N", 0.1687, 0.6689, 0.5972], ["N", 0.3284, 0.0, 0.5954], ["N", 0.1635, 0.1693, 0.5971], ["N", 0.3349, 0.4969, 0.5988], ["N", 0.4963, 0.8306, 0.5964], ["N", 0.496, 0.3274, 0.597], ["N", 0.6671, 0.67, 0.5994], ["N", 0.8322, 0.9965, 0.5964], ["N", 0.6665, 0.1628, 0.5962], ["N", 0.8267, 0.4937, 0.5993], ["N", 0.9947, 0.8294, 0.5969], ["N", 0.9996, 0.3373, 0.5982], ["Ga", 0.1673, 0.6669, 0.5549], ["Ga", 0.332, 0.0003, 0.5537], ["Ga", 0.1668, 0.1681, 0.5549], ["Ga", 0.3337, 0.499, 0.5558], ["Ga", 0.4993, 0.832, 0.5543], ["Ga", 0.4994, 0.3324, 0.5549], ["Ga", 0.6671, 0.6672, 0.5559], ["Ga", 0.833, 0.9989, 0.5542], ["Ga", 0.6672, 0.1672, 0.5541], ["Ga", 0.8326, 0.499, 0.5559], ["Ga", 0.9986, 0.8322, 0.5546], ["Ga", 0.0011, 0.335, 0.5554], ["N", 0.0, 0.5, 0.5409], ["N", 0.1667, 0.8333, 0.5409], ["N", 0.0, 0.0, 0.5409], ["N", 0.1667, 0.3333, 0.5409], ["N", 0.3333, 0.6667, 0.5409], ["N", 0.3333, 0.1667, 0.5409], ["N", 0.5, 0.5, 0.5409], ["N", 0.6667, 0.8333, 0.5409], ["N", 0.5, 0.0, 0.5409], ["N", 0.6667, 0.3333, 0.5409], ["N", 0.8333, 0.6667, 0.5409], ["N", 0.8333, 0.1667, 0.5409], ["Ga", 0.0, 0.5, 0.4982], ["Ga", 0.1667, 0.8333, 0.4982], ["Ga", 0.0, 0.0, 0.4982], ["Ga", 0.1667, 0.3333, 0.4982], ["Ga", 0.3333, 0.6667, 0.4982], ["Ga", 0.3333, 0.1667, 0.4982], ["Ga", 0.5, 0.5, 0.4982], ["Ga", 0.6667, 0.8333, 0.4982], ["Ga", 0.5, 0.0, 0.4982], ["Ga", 0.6667, 0.3333, 0.4982], ["Ga", 0.8333, 0.6667, 0.4982], ["Ga", 0.8333, 0.1667, 0.4982], ["N", 0.1667, 0.6667, 0.4843], ["N", 0.3333, 1.0, 0.4843], ["N", 0.1667, 0.1667, 0.4843], ["N", 0.3333, 0.5, 0.4843], ["N", 0.5, 0.8333, 0.4843], ["N", 0.5, 0.3333, 0.4843], ["N", 0.6667, 0.6667, 0.4843], ["N", 0.8333, 1.0, 0.4843], ["N", 0.6667, 0.1667, 0.4843], ["N", 0.8333, 0.5, 0.4843], ["N", 0.0, 0.8333, 0.4843], ["N", 1.0, 0.3333, 0.4843], ["Ga", 0.1667, 0.6667, 0.4416], ["Ga", 0.3333, 1.0, 0.4416], ["Ga", 0.1667, 0.1667, 0.4416], ["Ga", 0.3333, 0.5, 0.4416], ["Ga", 0.5, 0.8333, 0.4416], ["Ga", 0.5, 0.3333, 0.4416], ["Ga", 0.6667, 0.6667, 0.4416], ["Ga", 0.8333, 1.0, 0.4416], ["Ga", 0.6667, 0.1667, 0.4416], ["Ga", 0.8333, 0.5, 0.4416], ["Ga", 0.0, 0.8333, 0.4416], ["Ga", 1.0, 0.3333, 0.4416], ["N", 0.0, 0.5, 0.4277], ["N", 0.1667, 0.8333, 0.4277], ["N", 0.0, 0.0, 0.4277], ["N", 0.1667, 0.3333, 0.4277], ["N", 0.3333, 0.6667, 0.4277], ["N", 0.3333, 0.1667, 0.4277], ["N", 0.5, 0.5, 0.4277], ["N", 0.6667, 0.8333, 0.4277], ["N", 0.5, 0.0, 0.4277], ["N", 0.6667, 0.3333, 0.4277], ["N", 0.8333, 0.6667, 0.4277], ["N", 0.8333, 0.1667, 0.4277], ["Ga", 0.0, 0.5, 0.385], ["Ga", 0.1667, 0.8333, 0.385], ["Ga", 0.0, 0.0, 0.385], ["Ga", 0.1667, 0.3333, 0.385], ["Ga", 0.3333, 0.6667, 0.385], ["Ga", 0.3333, 0.1667, 0.385], ["Ga", 0.5, 0.5, 0.385], ["Ga", 0.6667, 0.8333, 0.385], ["Ga", 0.5, 0.0, 0.385], ["Ga", 0.6667, 0.3333, 0.385], ["Ga", 0.8333, 0.6667, 0.385], ["Ga", 0.8333, 0.1667, 0.385], ["N", 0.1667, 0.6667, 0.3711], ["N", 0.3333, 1.0, 0.3711], ["N", 0.1667, 0.1667, 0.3711], ["N", 0.3333, 0.5, 0.3711], ["N", 0.5, 0.8333, 0.3711], ["N", 0.5, 0.3333, 0.3711], ["N", 0.6667, 0.6667, 0.3711], ["N", 0.8333, 1.0, 0.3711], ["N", 0.6667, 0.1667, 0.3711], ["N", 0.8333, 0.5, 0.3711], ["N", 0.0, 0.8333, 0.3711], ["N", 1.0, 0.3333, 0.3711], ["H", 0.3333, 1.0, 0.3488], ["H", 0.1667, 0.1667, 0.3488], ["H", 0.3333, 0.5, 0.3488], ["H", 0.5, 0.8333, 0.3488], ["H", 0.6667, 0.6667, 0.3488], ["H", 0.6667, 0.1667, 0.3488], ["H", 0.8333, 0.5, 0.3488], ["H", 0.0, 0.8333, 0.3488], ["H", 1.0, 0.3333, 0.3488], ["Ga", 0.9998, 0.5033, 0.9989], ["Ga", 0.167, 0.8362, 0.0019], ["Ga", 0.0047, 0.0076, 0.0008], ["Ga", 0.1729, 0.3385, 0.0022], ["Ga", 0.3381, 0.6639, 0.9995], ["Ga", 0.3436, 0.168, 0.9971], ["Ga", 0.5034, 0.5003, 1.0], ["Ga", 0.6671, 0.8366, 0.0028], ["Ga", 0.4978, 0.9941, 1.0], ["Ga", 0.666, 0.3322, 0.0002], ["Ga", 0.8341, 0.6744, 0.0004], ["Ga", 0.8365, 0.1715, 0.9986], ["N", 0.1696, 0.6672, 0.0127], ["N", 0.3353, 0.0004, 0.0144], ["N", 0.1761, 0.1701, 0.0132], ["N", 0.3392, 0.502, 0.0153], ["N", 0.4988, 0.8313, 0.0152], ["N", 0.5027, 0.334, 0.0142], ["N", 0.6672, 0.6686, 0.0144], ["N", 0.8363, 0.0062, 0.0144], ["N", 0.6664, 0.1642, 0.013], ["N", 0.8323, 0.5033, 0.0132], ["N", 0.0016, 0.8387, 0.0149], ["N", 0.0025, 0.3383, 0.0137], ["Ga", 0.1673, 0.6663, 0.056], ["Ga", 0.334, 0.0009, 0.0565], ["Ga", 0.169, 0.167, 0.056], ["Ga", 0.3347, 0.5008, 0.057], ["Ga", 0.4992, 0.833, 0.057], ["Ga", 0.4997, 0.333, 0.0563], ["Ga", 0.6664, 0.6662, 0.0567], ["Ga", 0.8341, 0.0016, 0.0567], ["Ga", 0.6666, 0.1658, 0.0559], ["Ga", 0.8329, 0.5004, 0.0561], ["Ga", 1.0, 0.8342, 0.0569], ["Ga", 0.9999, 0.334, 0.0563], ["N", 0.0, 0.5, 0.0705], ["N", 0.1667, 0.8333, 0.0705], ["N", 0.0, 0.0, 0.0705], ["N", 0.1667, 0.3333, 0.0705], ["N", 0.3333, 0.6667, 0.0705], ["N", 0.3333, 0.1667, 0.0705], ["N", 0.5, 0.5, 0.0705], ["N", 0.6667, 0.8333, 0.0705], ["N", 0.5, 0.0, 0.0705], ["N", 0.6667, 0.3333, 0.0705], ["N", 0.8333, 0.6667, 0.0705], ["N", 0.8333, 0.1667, 0.0705], ["Ga", 0.0, 0.5, 0.1132], ["Ga", 0.1667, 0.8333, 0.1132], ["Ga", 0.0, 0.0, 0.1132], ["Ga", 0.1667, 0.3333, 0.1132], ["Ga", 0.3333, 0.6667, 0.1132], ["Ga", 0.3333, 0.1667, 0.1132], ["Ga", 0.5, 0.5, 0.1132], ["Ga", 0.6667, 0.8333, 0.1132], ["Ga", 0.5, 0.0, 0.1132], ["Ga", 0.6667, 0.3333, 0.1132], ["Ga", 0.8333, 0.6667, 0.1132], ["Ga", 0.8333, 0.1667, 0.1132], ["N", 0.1667, 0.6667, 0.1271], ["N", 0.3333, 1.0, 0.1271], ["N", 0.1667, 0.1667, 0.1271], ["N", 0.3333, 0.5, 0.1271], ["N", 0.5, 0.8333, 0.1271], ["N", 0.5, 0.3333, 0.1271], ["N", 0.6667, 0.6667, 0.1271], ["N", 0.8333, 1.0, 0.1271], ["N", 0.6667, 0.1667, 0.1271], ["N", 0.8333, 0.5, 0.1271], ["N", 0.0, 0.8333, 0.1271], ["N", 1.0, 0.3333, 0.1271], ["Ga", 0.1667, 0.6667, 0.1698], ["Ga", 0.3333, 1.0, 0.1698], ["Ga", 0.1667, 0.1667, 0.1698], ["Ga", 0.3333, 0.5, 0.1698], ["Ga", 0.5, 0.8333, 0.1698], ["Ga", 0.5, 0.3333, 0.1698], ["Ga", 0.6667, 0.6667, 0.1698], ["Ga", 0.8333, 1.0, 0.1698], ["Ga", 0.6667, 0.1667, 0.1698], ["Ga", 0.8333, 0.5, 0.1698], ["Ga", 0.0, 0.8333, 0.1698], ["Ga", 1.0, 0.3333, 0.1698], ["N", 0.0, 0.5, 0.1837], ["N", 0.1667, 0.8333, 0.1837], ["N", 0.0, 0.0, 0.1837], ["N", 0.1667, 0.3333, 0.1837], ["N", 0.3333, 0.6667, 0.1837], ["N", 0.3333, 0.1667, 0.1837], ["N", 0.5, 0.5, 0.1837], ["N", 0.6667, 0.8333, 0.1837], ["N", 0.5, 0.0, 0.1837], ["N", 0.6667, 0.3333, 0.1837], ["N", 0.8333, 0.6667, 0.1837], ["N", 0.8333, 0.1667, 0.1837], ["Ga", 0.0, 0.5, 0.2264], ["Ga", 0.1667, 0.8333, 0.2264], ["Ga", 0.0, 0.0, 0.2264], ["Ga", 0.1667, 0.3333, 0.2264], ["Ga", 0.3333, 0.6667, 0.2264], ["Ga", 0.3333, 0.1667, 0.2264], ["Ga", 0.5, 0.5, 0.2264], ["Ga", 0.6667, 0.8333, 0.2264], ["Ga", 0.5, 0.0, 0.2264], ["Ga", 0.6667, 0.3333, 0.2264], ["Ga", 0.8333, 0.6667, 0.2264], ["Ga", 0.8333, 0.1667, 0.2264], ["N", 0.1667, 0.6667, 0.2403], ["N", 0.3333, 1.0, 0.2403], ["N", 0.1667, 0.1667, 0.2403], ["N", 0.3333, 0.5, 0.2403], ["N", 0.5, 0.8333, 0.2403], ["N", 0.5, 0.3333, 0.2403], ["N", 0.6667, 0.6667, 0.2403], ["N", 0.8333, 1.0, 0.2403], ["N", 0.6667, 0.1667, 0.2403], ["N", 0.8333, 0.5, 0.2403], ["N", 0.0, 0.8333, 0.2403], ["N", 1.0, 0.3333, 0.2403], ["H", 0.3333, 1.0, 0.2626], ["H", 0.1667, 0.1667, 0.2626], ["H", 0.3333, 0.5, 0.2626], ["H", 0.5, 0.8333, 0.2626], ["H", 0.6667, 0.6667, 0.2626], ["H", 0.6667, 0.1667, 0.2626], ["H", 0.8333, 0.5, 0.2626], ["H", 0.0, 0.8333, 0.2626], ["H", 1.0, 0.3333, 0.2626], ["O", 0.6703, 0.8369, 0.9079], ["O", 0.5278, 0.2827, 0.8556], ["O", 0.2232, 0.6224, 0.8112], ["Hf", 0.2948, 0.0783, 0.8225], ["B", 0.1078, 0.564, 0.8275], ["Hf", 0.8085, 0.7739, 0.8319], ["O", 0.1069, 0.9905, 0.8091], ["O", 0.6542, 0.0585, 0.8516], ["Hf", 0.0416, 0.7178, 0.6831], ["O", 0.8542, 0.6536, 0.654], ["O", 0.3882, 0.5087, 0.8279], ["O", 0.0947, 0.6406, 0.8509], ["B", 0.7711, 0.0279, 0.8001], ["B", 0.8792, 0.5113, 0.7204], ["N", 0.2329, 0.1717, 0.8517], ["O", 0.5349, 0.2773, 0.9154], ["O", 0.0845, 0.8866, 0.706], ["Hf", 0.8202, 0.6672, 0.7585], ["O", 0.6256, 0.257, 0.6511], ["N", 0.3891, 0.1572, 0.9572], ["O", 0.8607, 0.6318, 0.7123], ["O", 0.8548, 0.7302, 0.9612], ["O", 0.8603, 0.5001, 0.7523], ["N", 0.9198, 0.9329, 0.8627], ["Hf", 0.892, 0.3506, 0.7781], ["O", 0.0173, 0.552, 0.7095], ["O", 0.1533, 0.8441, 0.9615], ["B", 0.5243, 0.254, 0.945], ["B", 0.547, 0.5763, 0.765], ["B", 0.1606, 0.0062, 0.6524], ["O", 0.0698, 0.0882, 0.7135], ["O", 0.9264, 0.1825, 0.8574], ["O", 0.8478, 0.9647, 0.8075], ["Hf", 0.2755, 0.8215, 0.8751], ["O", 0.1892, 0.3588, 0.9625], ["O", 0.861, 0.213, 0.9588], ["Hf", 0.7746, 0.9856, 0.8749], ["Hf", 0.0449, 0.1148, 0.8302], ["B", 0.7587, 0.0063, 0.6638], ["N", 0.9453, 0.734, 0.8612], ["O", 0.4869, 0.456, 0.8923], ["O", 0.9708, 0.5226, 0.9594], ["Hf", 0.5195, 0.8894, 0.8304], ["Hf", 0.2436, 0.4612, 0.7938], ["B", 0.5564, 0.1257, 0.6624], ["O", 0.3566, 0.942, 0.8379], ["O", 0.285, 0.124, 0.6501], ["O", 0.7637, 0.3943, 0.7033], ["O", 0.465, 0.9401, 0.9608], ["O", 0.6156, 0.5136, 0.7776], ["N", 0.4012, 0.519, 0.7606], ["O", 0.1417, 0.2682, 0.8035], ["O", 0.228, 0.2748, 0.9136], ["Hf", 0.0197, 0.1649, 0.6805], ["Hf", 0.4311, 0.835, 0.6776], ["O", 0.7329, 0.34, 0.8093], ["O", 0.8433, 0.1303, 0.6483], ["Hf", 0.3606, 0.468, 0.9345], ["O", 0.6522, 0.8875, 0.6512], ["O", 0.9801, 0.3105, 0.6961], ["O", 0.148, 0.7445, 0.9095], ["O", 0.667, 0.8493, 0.9628], ["Hf", 0.5852, 0.3863, 0.8155], ["Hf", 0.0385, 0.2233, 0.9339], ["O", 0.4275, 0.2302, 0.7975], ["Hf", 0.6671, 0.4317, 0.8842], ["Hf", 0.4824, 0.6109, 0.8631], ["Hf", 0.149, 0.5052, 0.6828], ["B", 0.0205, 0.9494, 0.7194], ["O", 0.4255, 0.8957, 0.9073], ["O", 0.5064, 0.4868, 0.9601], ["O", 0.6542, 0.3097, 0.9594], ["O", 0.3658, 0.6441, 0.9602], ["O", 0.0828, 0.428, 0.7667], ["Hf", 0.7738, 0.2116, 0.7067], ["Hf", 0.5004, 0.8011, 0.9334], ["O", 0.0131, 0.3671, 0.9149], ["O", 0.6565, 0.5638, 0.8466], ["O", 0.7522, 0.2807, 0.8898], ["O", 0.8988, 0.8698, 0.7361], ["Hf", 0.6931, 0.5255, 0.6791], ["O", 0.4078, 0.626, 0.9069], ["O", 0.9996, 0.4301, 0.8226], ["O", 0.9915, 0.0391, 0.9613], ["O", 0.7831, 0.2092, 0.747], ["O", 0.1449, 0.3397, 0.6536], ["O", 0.9471, 0.8298, 0.9096], ["O", 0.0355, 0.0144, 0.651], ["O", 0.3811, 0.7331, 0.8591], ["Hf", 0.3442, 0.2225, 0.8874], ["O", 0.6306, 0.9498, 0.7937], ["O", 0.8784, 0.7127, 0.797], ["O", 0.6552, 0.6674, 0.6945], ["O", 0.0405, 0.5572, 0.6514], ["O", 0.4724, 0.0013, 0.6468], ["B", 0.9485, 0.8382, 0.879], ["O", 0.2374, 0.7473, 0.6896], ["Hf", 0.6958, 0.8278, 0.7173], ["Hf", 0.9858, 0.6875, 0.9354], ["B", 0.9573, 0.616, 0.8572], ["O", 0.8202, 0.5228, 0.9155], ["O", 0.8936, 0.0584, 0.912], ["Hf", 0.8162, 0.2756, 0.8466], ["O", 0.6495, 0.7073, 0.7548], ["O", 0.5723, 0.0916, 0.6902], ["O", 0.8379, 0.1723, 0.8029], ["O", 0.2885, 0.0198, 0.8958], ["O", 0.3522, 0.6663, 0.6516], ["O", 0.848, 0.4831, 0.8572], ["O", 0.5553, 0.4727, 0.649], ["B", 0.3456, 0.5136, 0.7336], ["Hf", 0.3209, 0.9652, 0.9364], ["N", 0.8025, 0.0227, 0.6935], ["Hf", 0.8336, 0.8841, 0.9378], ["Hf", 0.8408, 0.3507, 0.9301], ["O", 0.146, 0.8734, 0.6489], ["N", 0.2938, 0.5034, 0.7079], ["O", 0.5218, 0.8267, 0.7129], ["N", 0.639, 0.8027, 0.8467]]}, "definitions": "The barrier for holes is the channel's valence edge less the insulator's, and that for electrons is the insulator's conduction edge less the channel's. By our own rule, the glass's valence edge passes over one filled level for every 20 anions, which in oxides usually puts it 0.2 to 0.7 eV under the highest, and with nitrogen can put it further. Its conduction edge passes over up to as many empty levels that are spread over fewer than ten atoms.", "run_times": ["r²SCAN and HSE06 on the channel's crystal (4 atoms): 11 s on 16 vCPUs (Intel Xeon).", "melt, quench and vibrations of the glass with PET-MAD, 6 runs (110 atoms): 1,158 to 2,225 s each on 4 vCPUs (AMD EPYC, Intel Xeon).", "r²SCAN relaxation of the glass in the DFT code, 6 runs (110 atoms): 190 to 702 s each on 16 vCPUs (AMD EPYC, Intel Xeon).", "levels of the glass in the DFT code, once with HSE06 and twice with dielectric-dependent PBE0, 6 runs (110 atoms): 440 to 835 s each on 16 vCPUs (AMD EPYC, Intel Xeon).", "melt and quench of the insulator on the channel with PET-MAD, 10 runs (287 atoms): 635 to 1,714 s each on 16 vCPUs (AMD EPYC, Intel Xeon).", "r²SCAN relaxation of the stack in the DFT code, 10 runs (377 atoms): 452 to 825 s each on 16 vCPUs (AMD EPYC, Intel Xeon)."]}